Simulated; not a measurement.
{"formula": "CoIrZnAl", "space_group": "F-43m", "property": "relaxed structure and formation energy", "method": {"name": "r²SCAN", "program": "our DFT code", "known_error": "On magnetic metals in our tests, it missed measured formation enthalpies by 0.08 eV per atom and volumes by 2% on average. Its competing phases and elements may have used any of our builds. Put on one zero, their energies agreed within 0.13 meV per atom in nine of ten, but about one magnetic run in fifty ended in another state."}, "notes": ["A learned potential took the relaxation's first steps, and DFT finished it. No distortion of lower symmetry was looked for, except any that an order of spins or orbitals brings, so the crystal may be unstable against one.", "The values with spin–orbit coupling rest on a further run, with no atom moved and the spins started along c. All the others leave it out. In our tests on six compounds, our DFT code and VASP differed by 0.01 eV per atom on average in the coupling's effect on the formation energy.", "The hull is built from a list of measured and predicted phases of these elements, in the same method. Most of those were relaxed by a learned potential and then loosely by DFT, which in a few left the potential's cell as it was.", "In our tests the cohesive energies of 22 transition metals missed by 0.4 eV per atom on average, and a compound carries its elements' errors in proportion.", "The states at the Fermi level are averaged over about 0.1 eV.", "Our list of phases has no other structure of this formula, so none was compared.", "r²SCAN puts the magnetic metals Cr, Fe and Co too low in energy beside many of their compounds, so one that has been made can seem unstable, most of all where that element is among its competing phases. In our tests, the formation energies of CoSb, Co₂P, Zr₂Co, HfCo₂, FeGe, FeSi and Cr₃Si lay about 0.1 to 0.2 eV per atom above measured ones, but those of Pt's alloys with Cr or Fe (CrPt₃, FePt, FePt₃ and Fe₃Pt) lay about as far below."], "caution": "Some of these results are doubtful; see the notes after them.", "structure": {"cell": {"a": 5.894}, "sites": [["Co", "4a", 0, 0, 0], ["Ir", "4b", 0.5, 0.5, 0.5], ["Zn", "4c", 0.25, 0.25, 0.25], ["Al", "4d", 0.75, 0.75, 0.75]], "relaxed_in": "r²SCAN", "before_relaxation": {"source": "a calculated one from the Open Quantum Materials Database", "space_group": "F-43m", "cell": {"a": 5.908}, "sites": [["Co", "4a", 0, 0, 0], ["Ir", "4b", 0.5, 0.5, 0.5], ["Zn", "4c", 0.25, 0.25, 0.25], ["Al", "4d", 0.75, 0.75, 0.75]]}}, "values": {"formation_energy_eV_per_atom": -0.475, "energy_above_hull_meV_per_atom": 75, "cohesive_energy_eV_per_atom": 4.7, "band_gap_eV": 0.0, "states_at_fermi_level_per_eV_per_atom": 0.23, "unenhanced_sommerfeld_coefficient_mJ_per_K2_per_mol_of_atoms": 0.54, "density_g_per_cm3": 11.15, "volume_Å3_per_atom": 12.79, "magnetic_order": "antiferromagnetic", "kind_of_order_is_decided_in_this_method": true, "net_moment_μB_per_formula_unit": 0.0, "formation_energy_with_spin_orbit_eV_per_atom": -0.462, "band_gap_with_spin_orbit_eV": 0.0, "states_at_fermi_level_with_spin_orbit_per_eV_per_atom": 0.23, "dimensions_of_bonding": 3, "is_polar": false, "nearest_neighbours_Å": {"Co–Al": 2.55, "Co–Zn": 2.55, "Ir–Zn": 2.55}, "neighbours": {"Co": "4 Zn at 2.55 Å, 4 Al at 2.55 Å and 6 Ir at 2.95 Å", "Ir": "4 Zn at 2.55 Å, 4 Al at 2.55 Å and 6 Co at 2.95 Å", "Zn": "4 Ir at 2.55 Å, 4 Co at 2.55 Å and 6 Al at 2.95 Å", "Al": "4 Co at 2.55 Å, 4 Ir at 2.55 Å and 6 Zn at 2.95 Å"}, "lowest_mixture_of_other_formulas": [{"formula": "Co2Zn3", "space_group": "P4_132", "share_of_atoms": 0.379, "formation_energy_eV_per_atom": -0.069, "structure_is_from": "our own calculations"}, {"formula": "CoIr5Al6", "space_group": "Cmmm", "share_of_atoms": 0.273, "formation_energy_eV_per_atom": -0.97, "structure_is_from": "Alexandria"}, {"formula": "Ir6ZnAl5", "space_group": "Cmmm", "share_of_atoms": 0.273, "formation_energy_eV_per_atom": -0.949, "structure_is_from": "Alexandria"}, {"formula": "Co", "share_of_atoms": 0.076}], "energy_above_that_mixture_meV_per_atom": 75}, "notes_on_the_results": {"notes": ["The formation energy is relative to ferromagnetic fcc Co (lower in r²SCAN than its usual form), fcc Ir, hcp Zn and fcc Al.", "Only some starts reach its moments, and DFT often gives such a metal moments that the real one lacks, so this one's may not be real.", "Its electrons could fill whole bands, but these overlap the next by at least 1.69 eV."]}, "run_times": {"relaxation_and_ground_state": ["The learned potential PET-OMat, first guess at the structure, which DFT may not use (4 atoms): 9 s on 4 vCPUs (Intel Xeon).", "Our DFT code, r²SCAN single point, 11 runs: from 5 s (4 atoms, 9×9×9 k-mesh, light settings) to 30 s (8 atoms, 864 k-points, spin-polarised) on 4 vCPUs (AMD EPYC), summing to 2.1 min.", "Our DFT code, r²SCAN relaxation, 5 runs (4 atoms): from 11 s (9×9×9 k-mesh, spin-polarised, 5 steps) to 17 s (9×9×9 k-mesh, spin-polarised, 4 steps) on 4 vCPUs (AMD EPYC), summing to 73 s.", "Our DFT code, r²SCAN relaxation, 2 runs (8 atoms, spin-polarised): 12 s (392 k-points, 5 steps) and 13 s (864 k-points, 4 steps) on 16 vCPUs (AMD EPYC).", "Our DFT code, r²SCAN single point with band energies (8 atoms, 864 k-points, bands at 213 k-points, spin-polarised): 19 s on 16 vCPUs (AMD EPYC).", "Our DFT code, r²SCAN single point with density of states (8 atoms, 196 k-points, 1,568-point k-mesh for the density of states, spin-polarised): 11 s on 16 vCPUs (AMD EPYC).", "Our DFT code, r²SCAN+SOC single point with density of states (8 atoms, 196 k-points, 1,568-point k-mesh for the density of states): 49 s on 16 vCPUs (AMD EPYC).", "Together these used 42 vCPU-minutes."]}}